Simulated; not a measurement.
{"formula": "Cr3Ni13", "space_group": "Amm2", "property": "magnetic ground state among collinear orders", "method": {"name": "r²SCAN", "program": "dft", "known_error": "On metals of V to Ni other than oxides and halides in our tests, it told rightly whether a magnet has a net moment or is an antiferromagnet in 82 of 96, made strong magnets' net moments 14% too large on average, and gave moments to 13 of 22 that have no magnetic order. Its competing phases and elements may have used any of our builds. Put on one zero, their energies agreed within 0.13 meV per atom in nine of ten, but about one magnetic run in fifty ended in another state."}, "notes": ["The moments are spins alone, and a site's is that within a sphere whose radius is about 0.4 of its atom's shortest bond.", "A label such as Cr1 counts that element's sites, in the structure's order.", "Moments that are too large can reverse the polarisation's sign, as they do in iron.", "r²SCAN puts the magnetic metals Cr, Fe and Co too low in energy beside many of their compounds, so one that has been made can seem unstable, most of all where that element is among its competing phases.", "In our tests r²SCAN made most magnetic metals' net moments too large, a few by over half. A weak moment can be several times too large, and even a large one may not be real."], "caution": "Some of these results are doubtful; see the notes after them.", "structure": {"cell": {"a": 7.026, "b": 7.097, "c": 7.033}, "sites": [["Cr", "2a", 0, 0, 0], ["Cr", "4c", 0.2512, 0, 0.2538], ["Ni", "2a", 0, 0, 0.5064], ["Ni", "2b", 0.5, 0, 0.002], ["Ni", "2b", 0.5, 0, 0.506], ["Ni", "4c", 0.2531, 0, 0.7515], ["Ni", "4d", 0, 0.2532, 0.2541], ["Ni", "4e", 0.5, 0.2526, 0.2531], ["Ni", "8f", 0.2521, 0.2519, 0.0027]], "relaxed_in": "r²SCAN", "starting_structure": "a calculated one from the Alexandria database"}, "values": {"magnetic_order": "ferrimagnetic", "kind_of_order_is_decided_in_this_method": true, "net_moment_μB_per_formula_unit": 6.9, "magnetisation_T": 0.46, "site_moments_μB": {"Cr1": [2.67, -2.57], "Cr2": [2.61, -2.61], "Ni1": [0.66, 0.61], "Ni2": 0.59, "Ni3": 0.57, "Ni4": [0.75, 0.69], "Ni5": [0.56, 0.47], "Ni6": 0.55, "Ni7": [0.62, 0.48]}, "spin_polarisation_at_fermi_level_percent": -45, "list_of_orders": [{"order": "the ground state's order (spins opposed in all of the Cr1–Cr2 pairs at 2.60 Å, all of the Cr2–Cr2 pairs at 3.40 Å and all of the Cr1–Cr2 pairs at 4.30 Å)", "energy_meV_per_magnetic_atom": -23}, {"order": "spins opposed in half of the Cr1–Cr2 pairs at 2.60 Å, all of the Cr2–Cr2 pairs at 3.40 Å and half of the Cr1–Cr2 pairs at 4.30 Å", "energy_meV_per_magnetic_atom": -16.9}, {"order": "spins opposed in half of the Cr1–Cr2 pairs at 2.60 Å, none of the Cr2–Cr2 pairs at 3.40 Å and half of the Cr1–Cr2 pairs at 4.30 Å", "energy_meV_per_magnetic_atom": -11.2}, {"order": "parallel spins", "energy_meV_per_magnetic_atom": 0}]}, "ground_state": {"method": "r²SCAN", "program": "dft", "energy_above_hull_meV_per_atom": 45}, "notes_on_the_results": {"notes": ["By their coarse meshes of k-points, the list's energies can be several meV off.", "The polarisation is averaged over about 0.1 eV, and is negative since it favours the minority spin.", "Spins are parallel out to 2.47 Å, and opposed in half of the Cr2–Ni2 pairs at 2.49 Å and in half of the Cr2–Ni3 pairs at 2.49 Å. That leaves out the Ni atoms with smaller moments.", "This is the lowest state found from 16 collinear starts. The list's distances and energies, per magnetic atom, are from rougher runs with fewer k-points, on the structure relaxed from parallel spins. With the two compared states relaxed and with the full k-points, this state lies 28 meV per magnetic atom below parallel spins. The list leaves out further states. The atoms that count as magnetic here are all of the Cr and 77% of the Ni.", "By our own fit to the orders' energies, the couplings compete. So a non-collinear order, which this search leaves out, is likely to be lower.", "In its magnetic order, a distortion shifts atoms by up to 0.02 Å, which is averaged out in the structure that is given."]}}